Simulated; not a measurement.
{"formula": "Mg4AgSn", "space_group": "C2/c", "property": "relaxed structure and formation energy", "method": {"name": "r²SCAN", "program": "dft", "known_error": "On alloys and other crystals with few anions or none in our tests, it missed measured formation enthalpies by 0.05 eV per atom and volumes by 1.5% on average. Its competing phases and elements may have used any of our builds. Put on one zero, their energies agreed within 0.13 meV per atom in nine of ten, but about one magnetic run in fifty ended in another state."}, "notes": ["A learned potential took the relaxation's first steps, and DFT finished it. No distortion of lower symmetry was looked for, except any that an order of spins or orbitals brings, so the crystal may be unstable against one.", "The values with spin–orbit coupling rest on a further run, with no atom moved. All the others leave it out.", "The hull is built from a list of measured and predicted phases of these elements, in the same method. Most of those were relaxed by a learned potential and then loosely by DFT, which in a few left the potential's cell as it was.", "In our tests the cohesive energies of 22 transition metals missed by 0.4 eV per atom on average, and a compound carries its elements' errors in proportion.", "The states at the Fermi level are averaged over about 0.1 eV.", "A label such as Mg1 counts that element's sites, in the structure's order.", "The formation energy is relative to hcp Mg, fcc Ag and grey Sn.", "Our list of phases has no other structure of this formula, so none was compared.", "r²SCAN puts grey tin, the reference for Sn, about 0.1 eV per atom too far below white tin, the metal (against the real difference in Mehl et al., arXiv:2010.07168). So a metal's formation energy can be about 0.1 eV too high for each Sn atom, as our fit to measured intermetallics also finds, with a wide scatter. That changes its energy above the hull only where elemental Sn is a competing phase."], "structure": {"cell": {"a": 8.093, "b": 12.541, "c": 5.56, "beta": 109.87}, "sites": [["Mg", "8f", 0.1066, 0.1813, 0.0576], ["Mg", "8f", 0.2045, 0.4115, 0.3577], ["Ag", "4e", 0, 0.0016, 0.25], ["Sn", "4e", 0, 0.6234, 0.25]], "relaxed_in": "r²SCAN", "before_relaxation": {"source": "a calculated one from the Alexandria database", "space_group": "C2/c", "cell": {"a": 8.127, "b": 12.52, "c": 5.639, "beta": 109.92}, "sites": [["Mg", "8f", 0.1058, 0.1832, 0.0582], ["Mg", "8f", 0.2058, 0.4067, 0.359], ["Ag", "4e", 0, 0.0008, 0.25], ["Sn", "4e", 0, 0.6183, 0.25]]}}, "values": {"formation_energy_eV_per_atom": -0.117, "energy_above_hull_meV_per_atom": 93, "cohesive_energy_eV_per_atom": 2.28, "band_gap_eV": 0.0, "states_at_fermi_level_per_eV_per_atom": 0.34, "unenhanced_sommerfeld_coefficient_mJ_per_K2_per_mol_of_atoms": 0.81, "density_g_per_cm3": 4.05, "volume_Å3_per_atom": 22.11, "magnetic_order": "none", "formation_energy_with_spin_orbit_eV_per_atom": -0.118, "band_gap_with_spin_orbit_eV": 0.0, "states_at_fermi_level_with_spin_orbit_per_eV_per_atom": 0.34, "dimensions_of_bonding": 3, "is_polar": false, "nearest_neighbours_Å": {"Mg–Ag": 2.76, "Mg–Sn": 2.94}, "neighbours": {"Mg1": "2 Ag at 2.76 and 2.81 Å, 2 Sn at 2.94 and 3.08 Å and 7 Mg at 3.13 to 3.38 Å", "Mg2": "2 Ag at 2.85 and 2.89 Å, 3 Sn (1 at 3.08, 1 at 3.18 and 1 at 3.25 Å) and 7 Mg at 3.11 to 3.56 Å", "Ag": "8 Mg at 2.76 to 2.89 Å and 2 Ag at 2.78 Å", "Sn": "10 Mg at 2.94 to 3.25 Å"}, "lowest_mixture_of_other_formulas": [{"formula": "Mg2Ag", "space_group": "Fd-3m", "share_of_atoms": 0.5, "formation_energy_eV_per_atom": -0.16, "structure_is_from": "Alexandria"}, {"formula": "Mg2Sn", "space_group": "Fm-3m", "share_of_atoms": 0.5, "formation_energy_eV_per_atom": -0.26, "structure_is_from": "the Materials Project"}], "energy_above_that_mixture_meV_per_atom": 93}, "notes_on_the_results": {"notes": ["No moments survive from a start with parallel spins."]}, "run_times": {"relaxation_and_ground_state": ["The learned potential PET-MAD, first guess at the structure, which DFT may not use (12 atoms): 11 s on 4 vCPUs (AMD EPYC).", "r²SCAN single point, 2 runs (12 atoms): 13 s (135 k-points, light settings) and 16 s (36 k-points, spin-polarised) on 4 vCPUs (AMD EPYC).", "r²SCAN single point, 2 runs (12 atoms): 11 s (135 k-points, spin-polarised, light settings) and 12 s (360 k-points) on 16 vCPUs (AMD EPYC).", "r²SCAN relaxation, 2 runs (12 atoms): 20 s (150 k-points, 6 steps) and 28 s (360 k-points, 5 steps) on 16 vCPUs (AMD EPYC).", "r²SCAN single point with band energies (12 atoms, 200 k-points, bands at 286 k-points): 16 s on 16 vCPUs (AMD EPYC).", "r²SCAN single point with density of states (12 atoms, 80 k-points, 640-point k-mesh for the density of states): 13 s on 16 vCPUs (AMD EPYC).", "r²SCAN+SOC single point with density of states (12 atoms, 80 k-points, 640-point k-mesh for the density of states): 39 s on 16 vCPUs (AMD EPYC).", "Together these used 40 vCPU-minutes."]}}